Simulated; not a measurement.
{"formula": "Rb2PtSb2", "space_group": "Cmcm", "property": "Bader charges", "method": {"name": "r²SCAN+rVV10, with Bader's analysis of the density", "program": "our DFT code", "known_error": "In our tests on over 100 crystals, our DFT code's and VASP's mean charges of an element differed by 0.01 e in the median, and by about 0.3 e at most, in perchlorates, where our DFT code's match a calculation with all the electrons."}, "notes": ["A Bader charge is not an oxidation state: in a salt it's usually smaller, and in an alloy it also counts how the atoms share the space.", "Our own script averages the atoms' charges, and gives any maximum of the density on a bond between two like atoms of a non-metal or metalloid to those atoms.", "The values leave out spin–orbit coupling.", "The remaining notes are on the crystal's structure and ground state.", "Without spin–orbit coupling, a narrow gap in r²SCAN+rVV10 of a compound of Sb, Te, Hg or Tl can be too wide as well as too narrow."], "values": {"mean_charges_e": {"Rb": 0.75, "Pt": -0.85, "Sb": -0.33}, "mean_basin_volumes_Å3": {"Rb": 30.2, "Pt": 27.6, "Sb": 43.3}}, "structure": {"cell": {"a": 7.169, "b": 14.69, "c": 6.63}, "sites": [["Rb", "4c", 0, 0.1962, 0.25], ["Rb", "4c", 0, 0.5994, 0.25], ["Pt", "4a", 0, 0, 0], ["Sb", "8g", 0.196, 0.8951, 0.25]], "relaxed_in": "r²SCAN+rVV10", "starting_structure": "a calculated one from the Alexandria database"}, "ground_state": {"method": "r²SCAN+rVV10", "program": "our DFT code", "energy_above_hull_meV_per_atom": 0, "magnetic_order": "none"}, "run_times": {"this_property": ["Our DFT code, r²SCAN+rVV10 single point with Bader charges (10 atoms, 120 k-points): 32 s on 4 vCPUs (Intel Xeon)."]}}